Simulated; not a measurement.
{"formula": "NbIrCuIn", "space_group": "F-43m", "property": "band gap", "method": {"name": "HSE06, without phonons or spin–orbit coupling, but for the values that name the coupling", "program": "dft", "known_error": "In our tests on nine compounds of Pd, Pt or Ir without moments, none an oxide, fluoride or chloride, HSE06 missed the measured gap by 0.3 eV on average, either way."}, "notes": ["In our tests on eight semiconductors of Ru or Ir, HSE06's gaps were 0.3 eV wider than measured on average, and r²SCAN's were the nearer in six.", "HSE06's band edges were sought on its k-mesh, at points where the ground state's bands lie at or near their edges, and where its own levels pointed to a narrower gap. So a place that symmetry doesn't fix is usually taken from those bands, and is only rough.", "The change that spin–orbit coupling makes to the gap is from HSE06 made self-consistent with it.", "Coordinates of k are in the reciprocal axes of the conventional cell."], "values": {"band_gap_eV": 0.74, "gap_type": "indirect", "valence_top_at": "L", "conduction_bottom_at": "X", "least_direct_gap_eV": 1.51, "least_direct_gap_at": "near k = (0.69, 0.69, 0.03)", "band_gap_with_spin_orbit_eV": 0.73, "least_direct_gap_with_spin_orbit_eV": 1.36}, "structure": {"cell": {"a": 6.345}, "sites": [["Nb", "4a", 0, 0, 0], ["Ir", "4c", 0.25, 0.25, 0.25], ["Cu", "4d", 0.75, 0.75, 0.75], ["In", "4b", 0.5, 0.5, 0.5]], "relaxed_in": "r²SCAN", "starting_structure": "a calculated one from the Open Quantum Materials Database"}, "ground_state": {"method": "r²SCAN", "program": "dft", "energy_above_hull_meV_per_atom": 56, "band_gap_eV": 0.39, "band_gap_with_spin_orbit_eV": 0.38, "magnetic_order": "none"}, "run_times": {"this_property": ["HSE06 single point with band energies, 2 runs (4 atoms): 7 s (4×4×4 k-mesh, bands at 1 k-point) and 12 s (6×6×6 k-mesh, bands at 2 k-points) on 16 vCPUs (AMD EPYC).", "HSE06+SOC single point with band energies (4 atoms, 4×4×4 k-mesh, bands at 1 k-point): 15 s on 16 vCPUs (AMD EPYC).", "Together these used 9.1 vCPU-minutes."]}}